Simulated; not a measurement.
{"formula": "Cs2Rb3Br3F2", "space_group": "I4/mmm", "property": "spin–orbit splittings at the band edges", "method": {"name": "r²SCAN with spin–orbit coupling", "program": "dft", "known_error": "In our tests on 11 semiconductors with no atom heavier than tellurium, r²SCAN's split-off energies were typically 5% under the measured ones (in Carrier and Wei, arXiv:cond-mat/0403409), while its gaps are usually too narrow, and its spin splittings have had only one test against measurement (Sakano et al., arXiv:1205.3005)."}, "notes": ["The bands, and so the gap, were made self-consistent with spin–orbit coupling, with no atom moved.", "The crystal has an inversion, which with time reversal keeps every level twofold, so no band's spins are split.", "The remaining notes are on the crystal's structure and ground state.", "The gap of a halide in r²SCAN+rVV10 is typically 25 to 35% too narrow, by our tests."], "values": {"r²SCAN_gap_without_the_coupling_eV": 4.68, "r²SCAN_gap_with_the_coupling_eV": 4.53, "valence_top_at": "Γ", "conduction_bottom_at": "Γ", "valence_spin_splitting_meV": 0, "valence_spin_splitting_coefficient_α_eV_Å": 0, "conduction_spin_splitting_meV": 0, "conduction_spin_splitting_coefficient_α_eV_Å": 0}, "structure": {"cell": {"a": 5.189, "c": 27.71}, "sites": [["Cs", "4d", 0, 0.5, 0.25], ["Rb", "2a", 0, 0, 0], ["Rb", "4e", 0, 0, 0.3807], ["Br", "2b", 0, 0, 0.5], ["Br", "4e", 0, 0, 0.1296], ["F", "4e", 0, 0, 0.2882]], "relaxed_in": "r²SCAN+rVV10", "starting_structure": "a calculated one from the Alexandria database"}, "ground_state": {"method": "r²SCAN+rVV10", "program": "dft", "energy_above_hull_meV_per_atom": 83, "magnetic_order": "none"}, "notes_on_the_results": {"notes": ["Without the coupling, neither edge is a threefold level that lies clear of the other bands, so no split-off energy is given."]}, "run_times": {"this_property": ["r²SCAN single point, 2 runs (10 atoms): 10 s (25 k-points) and 14 s (100 k-points) on 4 vCPUs (Intel Xeon).", "r²SCAN single point with band energies, 2 runs (10 atoms, 25 k-points): 13 s (bands at 3 k-points) and 16 s (bands at 29 k-points) on 4 vCPUs (Intel Xeon).", "r²SCAN+SOC single point with band energies (10 atoms, 25 k-points, with a search for the band edges over many further k-points): 42 s on 16 vCPUs (Intel Xeon).", "Together these used 15 vCPU-minutes."]}}